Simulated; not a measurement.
{"formula": "NbBr4", "space_group": "C2/m", "property": "lattice thermal conductivity", "of": {"temperature_K": 600}, "method": {"name": "the phonons' Boltzmann equation with three-phonon, four-phonon and isotope scattering, and wave-like tunnelling between branches, on forces from r²SCAN+rVV10", "program": "The DFT code, phono3py 4.13 and FourPhonon 1.3, with our own scripts for the force constants", "known_error": "In our test of r²SCAN+rVV10 near 300 K on 14 crystals of layers or chains, and none of molecules, it was typically a factor of 1.4 from the measured value, and mostly too high."}, "notes": ["The conductivity is a mean over directions, for the perfect lattice as it is at 0 K, whether or not that survives to this temperature.", "The force constants were fitted to the forces in 142 randomly displaced supercells, with Born charges found by perturbation theory with r²SCAN.", "Across weak bonds the value is the least sure: in three layered crystals, other random supercells moved it by 11 to 24%, and the ratio of the best direction to the worst by up to 37%.", "The strongest bonds set the cubic forces' share, which says little of a loosely held atom.", "The carriers' medians are weighted by the heat that each mode carries, and that of the free path needn't be the product of the other two. These medians follow whichever modes still carry the heat, so more scattering can raise them.", "The carriers' speed along a direction is only its part that way, and the figures that name no direction are of the mean.", "Branches are counted from the lowest at each wavevector.", "The phonons' mesh has 990 wavevectors, and a listed mode's share of the heat is that of all its equivalent wavevectors together. The modes nearest Γ also stand for the longer waves that the mesh misses, so their shares, and those of the lowest frequencies, depend on the mesh. The four-phonon rates are sampled at random, so the lifetime and share of a mode that is scattered mostly that way can be far off.", "Tunnelling between branches is in the conductivity, and is left out of the shares of the heat and of the medians.", "An element's sites are numbered in the order in which the structure lists them.", "Wavevectors q are in the reciprocal axes of the conventional cell."], "caution": "Some of these results are doubtful; see the notes after them.", "values": {"conductivity_W_per_m_K": 0.89, "conductivity_by_axis_W_per_m_K": {"a": 0.35, "b": 2.0, "c": 0.35}, "principal_conductivities_W_per_m_K": [0.3, 0.36, 2.0], "isotopically_pure_conductivity_W_per_m_K": 0.89, "conductivity_in_100_nm_grains_W_per_m_K": 0.8, "conductivity_by_axis_within_one_100_nm_grain_W_per_m_K": {"a": 0.31, "b": 1.8, "c": 0.32}, "frequency_below_which_heat_is_carried_in_100_nm_grains_cm-1": {"50%": 39, "90%": 145}, "percent_of_heat_by_the_lowest_three_branches_in_100_nm_grains": 56, "lattice_thermal_diffusivity_mm2_per_s": 0.62, "isochoric_heat_capacity_MJ_per_m3_K": 1.43, "heat_carriers": {"median_free_path_nm": 5.9, "median_speed_km_per_s": 1.6, "median_lifetime_ps": 3.5, "percent_of_heat_capacity_that_carries_half_the_heat": 2.8}, "heat_carriers_along_the_best_direction": {"median_speed_km_per_s": 1.6, "median_lifetime_ps": 2.3, "percent_of_heat_capacity_that_carries_half_the_heat": 2.6}, "heat_carriers_along_the_worst_direction": {"median_speed_km_per_s": 1.0, "median_lifetime_ps": 5.4, "percent_of_heat_capacity_that_carries_half_the_heat": 0.45}, "frequency_below_which_heat_is_carried_cm-1": {"50%": 35, "90%": 134}, "percent_of_heat_by_frequency_cm-1": {"0 to 50": 62, "50 to 100": 23, "100 to 150": 7, "150 to 200": 2, "200 to 250": 2, "250 to 300": 4, "over 300": 1}, "percent_of_heat_by_branch": {"1": 16, "2": 22, "3": 22, "4": 3, "5": 5, "6": 5, "7 to 30": 27}, "modes_that_carry_the_most_heat": [{"branch": 3, "at": "q = (0, 1/11, 0)", "equivalent_wavevectors": 2, "frequency_cm-1": 17, "speed_km_per_s": 4.0, "lifetime_ps": 37, "percent_of_heat": 3.3}, {"branch": 3, "at": "q = (0, 1/11, 1/9)", "equivalent_wavevectors": 4, "frequency_cm-1": 19, "speed_km_per_s": 3.4, "lifetime_ps": 17, "percent_of_heat": 2.5}, {"branch": 3, "at": "q = (1/5, 1/11, −1/9)", "equivalent_wavevectors": 4, "frequency_cm-1": 19, "speed_km_per_s": 3.5, "lifetime_ps": 16, "percent_of_heat": 2.4}, {"branch": 3, "at": "q = (1/5, 1/11, 0)", "equivalent_wavevectors": 4, "frequency_cm-1": 21, "speed_km_per_s": 3.3, "lifetime_ps": 9.8, "percent_of_heat": 1.3}, {"branch": 3, "at": "q = (1/5, 2/11, −1/9)", "equivalent_wavevectors": 4, "frequency_cm-1": 35, "speed_km_per_s": 3.5, "lifetime_ps": 7.0, "percent_of_heat": 0.8}, {"branch": 3, "at": "q = (1/5, 1/11, −2/9)", "equivalent_wavevectors": 4, "frequency_cm-1": 22, "speed_km_per_s": 2.7, "lifetime_ps": 11, "percent_of_heat": 0.8}, {"branch": 2, "at": "q = (0, 1/11, 2/9)", "equivalent_wavevectors": 4, "frequency_cm-1": 21, "speed_km_per_s": 2.8, "lifetime_ps": 11, "percent_of_heat": 0.8}, {"branch": 3, "at": "q = (0, 2/11, 1/9)", "equivalent_wavevectors": 4, "frequency_cm-1": 35, "speed_km_per_s": 3.5, "lifetime_ps": 6.1, "percent_of_heat": 0.7}], "heat_capacity_weighted_anharmonic_linewidth_percent_of_frequency": 5.2, "that_linewidth_without_four_phonon_scattering_percent": 3.4, "cubic_forces_at_classical_thermal_displacements_percent_of_harmonic": 25, "four_phonon_percent_of_heat_carrying_phonons_scattering": 28, "tunnelling_percent_of_conductivity": 14}, "structure": {"cell": {"a": 12.381, "b": 7.158, "c": 8.668, "beta": 131.66}, "sites": [["Nb", "4g", 0, 0.2161, 0], ["Br", "4i", 0.2196, 0, 0.1794], ["Br", "4i", 0.3091, 0, 0.8431], ["Br", "8j", 0.0329, 0.2449, 0.3129]], "relaxed_in": "r²SCAN+rVV10", "starting_structure": "a measured one from the Crystallography Open Database"}, "ground_state": {"method": "r²SCAN+rVV10", "program": "dft", "energy_above_hull_meV_per_atom": 0, "magnetic_order": "none"}, "notes_on_the_results": {"notes": ["The direction of the lowest principal value lies 22° from the normal to b and c.", "The conductivity would be 46% higher without four-phonon scattering, and 2% lower in the relaxation-time approximation.", "Our own correction for the longest sound waves, which phono3py's mesh samples poorly, gives 6% of the conductivity.", "The grains' walls are taken to scatter every phonon. The conductivity in grains includes 0.13 W/(m K) of tunnelling, which was calculated again with the walls' scattering added to the modes' widths. The values by axis within one grain include tunnelling.", "Tunnelling isn't calculated again for the mean values without four-phonon scattering and with one isotope of each element, but is held at 0.13 W/(m K).", "By the fitted force constants, the lowest optical mode at Γ is 37 cm⁻¹, with 100% of its kinetic energy on Br (62% on Br3 and 23% on Br1); and the lowest mode of the waves that double the cell, at q = (0, 0, 1/2), is 17 cm⁻¹, moving the atoms mostly along a, with 77% of its kinetic energy on Br (35% on Br3 and 21% on Br1) and 23% on Nb. Under 40 cm⁻¹ the fit can be off by tens of cm⁻¹, and can hide a weak instability. A mode can be low because its atoms are heavy, so these shares needn't show which atom is held most loosely.", "At 600 K its phonons are strongly damped. Heat then also shifts their frequencies, which is left out, and can change the value by a third or more.", "A separate calculation of its harmonic spectrum, by frozen waves, found no imaginary mode at its own wavevectors.", "The remaining notes are on the crystal's structure and ground state.", "At its size, the gap in r²SCAN+rVV10 is typically 20 to 40% too narrow, by our tests, and can be under half the real one."]}, "run_times": {"this_property": ["Drawing of randomly displaced supercells: 1 s on 4 vCPUs (Intel Xeon).", "r²SCAN+rVV10 single point, 146 runs: from 6 s (30 atoms, 2×2×2 k-mesh) to 23 s (50 atoms, 16 k-points) on 16 vCPUs, summing to 30 min.", "r²SCAN DFPT permittivity and Born charges with their ground state (10 atoms, 96 k-points, further k-points of its own for the field's response): 22 s on 16 vCPUs (AMD EPYC).", "phono3py and FourPhonon, phonon Boltzmann transport with three-phonon scattering and randomly sampled four-phonon processes, after a fit of force constants to given forces (10 atoms, 990 three-phonon q-points): 7.5 min on 16 vCPUs (AMD EPYC).", "Together these used 10 vCPU-hours."]}}